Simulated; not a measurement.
{"material": "amorphous Si₀.₇Zn₀.₃O₁.₇ on 4H-SiC", "family": "amorphous insulators on GaN and silicon carbide", "design": {"channel": "4H-SiC", "host": "Si", "guest": "Zn", "share": 0.3, "nitrogen": 0}, "what": "one cell of amorphous Si₀.₇Zn₀.₃O₁.₇", "formula": "Zn13O75Si31", "method": "Quenched from the melt with the learned potential PET-MAD, which also gave the vibrations, and relaxed with its cell in r²SCAN (our DFT code). The gap with vibrations is from one snapshot, so its difference from the gap at rest is noisy. A gap is at Γ. It passes over one filled level for every 20 anions, and up to as many empty ones that are spread over fewer than ten atoms. The optical permittivity is from r²SCAN in VASP.", "check_against_measurements": {"summary": "Barriers for holes were compared with 18 photoemission values from three groups, mostly of simple oxides on GaN. A change of insulator within one group's values was 0.63 eV off, against 1.03 eV for predicting no change, but among the metal oxides alone it was hardly better than predicting no change. Barriers for electrons failed the same check (1.6 eV off, no better than no change), and oxynitrides, the interface's own dipole and the other properties are unchecked.", "properties": {"barrier for holes": {"bar": "missed, with an error in a change of 0.63 eV, where 0.5 was allowed and predicting no change gives 1.03", "least_change_taken_as_resolved": "0.65 eV"}}, "failed": {"barrier for electrons": "an error in a change of 1.63 eV, against a bar of 0.50 and 1.60 for predicting no change"}}, "known_limit": "Against 12 measured cases on GaN and SiC, ten of this method's conduction edges were within about 0.8 eV, as often high as low. MgO's was about 3 eV too low, and that of an oxide of Al and Ti 1.5 eV too high. So a change in the barrier for electrons between insulators was no better than predicting none.", "caveats": ["By our own rule, a cell is partly crystallised if its cations' strongest Bragg peak is over half a perfect crystal's. Glassy ones have 0.15 to 0.4 of it, and some lie between.", "The hybrid's gaps of these glasses can miss those of real films by about 2 eV either way. Silica's is 9.9 eV against a measured 8.9 (Afanas'ev and Stesmans, 2000), and MgO's barriers on GaN are 2.3 eV for holes and 0.1 for electrons, against a measured 1.2 and 2.8 (Supardan and colleagues, 2019)."], "quench_ps": 14.4, "partly_crystallised": false, "density_g_cm3": 2.992, "optical_permittivity_zz": 2.468, "gap_ev": {"r2scan": 4.139, "hse06": 5.457, "dielectric_dependent_pbe0": 7.849, "dielectric_dependent_pbe0_with_vibrations": 7.587}, "cations": {"Si": {"anions_around": 4.0, "median_bond_angstrom": 1.622}, "Zn": {"anions_around": 3.923, "median_bond_angstrom": 1.96}}, "largest_force_left_ev_angstrom": 0.055, "structure_from_learned_potential": {"lattice_angstrom": [[11.807, 0.0, 0.0], [0.0, 11.807, 0.0], [0.0, 0.0, 11.807]], "sites_fractional": [["Si", 0.8777, 0.3257, 0.4676], ["O", 0.0627, 0.9426, 0.728], ["Si", 0.8782, 0.4802, 0.2828], ["O", 0.3531, 0.1256, 0.5689], ["O", 0.6217, 0.1834, 0.6358], ["O", 0.0089, 0.4211, 0.7715], ["O", 0.1919, 0.5822, 0.0331], ["Si", 0.5093, 0.3881, 0.3623], ["O", 0.013, 0.4992, 0.3031], ["Si", 0.6028, 0.8151, 0.2938], ["O", 0.377, 0.659, 0.1361], ["O", 0.9881, 0.9862, 0.4732], ["O", 0.3717, 0.4568, 0.0415], ["O", 0.6814, 0.7879, 0.8589], ["Zn", 0.6317, 0.3759, 0.8508], ["O", 0.6858, 0.4061, 0.0358], ["O", 0.5931, 0.3897, 0.2484], ["O", 0.1358, 0.577, 0.4763], ["O", 0.7752, 0.0372, 0.5094], ["O", 0.2035, 0.6905, 0.6507], ["O", 0.8492, 0.6302, 0.6917], ["O", 0.2502, 0.5097, 0.7835], ["O", 0.6696, 0.6317, 0.5743], ["O", 0.2071, 0.006, 0.4558], ["O", 0.2586, 0.4912, 0.2263], ["Si", 0.6446, 0.6655, 0.9141], ["Zn", 0.9765, 0.5992, 0.7789], ["O", 0.837, 0.0116, 0.2477], ["Si", 0.0992, 0.927, 0.4197], ["Si", 0.7191, 0.8882, 0.7726], ["Zn", 0.1099, 0.9559, 0.9993], ["O", 0.9826, 0.412, 0.5035], ["Zn", 0.6705, 0.0586, 0.202], ["O", 0.4114, 0.9205, 0.4889], ["O", 0.627, 0.9926, 0.7666], ["O", 0.7783, 0.3828, 0.767], ["Si", 0.3136, 0.9979, 0.5407], ["Si", 0.0791, 0.4665, 0.4188], ["O", 0.3164, 0.7161, 0.4586], ["O", 0.4683, 0.3681, 0.8661], ["O", 0.7342, 0.6294, 0.0159], ["Si", 0.5842, 0.1248, 0.7538], ["Si", 0.3327, 0.1783, 0.6949], ["O", 0.1005, 0.2381, 0.0029], ["Zn", 0.3381, 0.8566, 0.9267], ["O", 0.2235, 0.9519, 0.8779], ["O", 0.8455, 0.3582, 0.337], ["O", 0.0526, 0.6832, 0.8816], ["Si", 0.4727, 0.7449, 0.0865], ["O", 0.108, 0.9208, 0.2833], ["Si", 0.8439, 0.7065, 0.3592], ["O", 0.424, 0.8673, 0.0523], ["O", 0.9464, 0.7348, 0.2808], ["O", 0.6406, 0.1971, 0.8574], ["Si", 0.3929, 0.8161, 0.4001], ["Si", 0.1912, 0.9864, 0.7509], ["Si", 0.631, 0.3043, 0.5698], ["Zn", 0.5119, 0.6048, 0.5384], ["Si", 0.2145, 0.2019, 0.0734], ["Si", 0.191, 0.697, 0.5135], ["O", 0.6891, 0.2072, 0.1406], ["O", 0.92, 0.136, 0.0816], ["Si", 0.2898, 0.632, 0.7412], ["Si", 0.1626, 0.6916, 0.9558], ["Si", 0.951, 0.0113, 0.7697], ["O", 0.9003, 0.2634, 0.9022], ["O", 0.5049, 0.2847, 0.0692], ["O", 0.8614, 0.7338, 0.4932], ["O", 0.4887, 0.5078, 0.4169], ["O", 0.1127, 0.8027, 0.4784], ["O", 0.7338, 0.789, 0.3311], ["O", 0.1764, 0.3734, 0.3896], ["O", 0.5203, 0.7611, 0.3911], ["O", 0.7386, 0.8309, 0.65], ["O", 0.2098, 0.0653, 0.0954], ["O", 0.7487, 0.9994, 0.0505], ["O", 0.6364, 0.5585, 0.831], ["O", 0.3897, 0.3317, 0.3194], ["O", 0.8543, 0.4866, 0.15], ["Si", 0.9014, 0.0781, 0.5302], ["O", 0.8781, 0.4827, 0.9343], ["Zn", 0.1636, 0.3818, 0.7447], ["Zn", 0.7053, 0.1362, 0.9841], ["Zn", 0.4202, 0.4387, 0.7244], ["O", 0.6029, 0.9523, 0.2975], ["O", 0.764, 0.3382, 0.5437], ["Zn", 0.0364, 0.8107, 0.1788], ["Zn", 0.7651, 0.953, 0.3814], ["O", 0.5664, 0.2961, 0.4493], ["O", 0.2756, 0.9326, 0.6577], ["O", 0.1591, 0.7983, 0.0451], ["O", 0.5224, 0.6849, 0.973], ["O", 0.2214, 0.2697, 0.1922], ["O", 0.9672, 0.9209, 0.0759], ["O", 0.3043, 0.3122, 0.6932], ["O", 0.4136, 0.6085, 0.6827], ["O", 0.5769, 0.7577, 0.1744], ["Si", 0.7804, 0.7089, 0.6016], ["Si", 0.787, 0.5053, 0.0348], ["O", 0.3525, 0.8605, 0.2808], ["O", 0.9212, 0.0958, 0.6675], ["Zn", 0.2554, 0.9565, 0.2083], ["O", 0.8425, 0.9399, 0.8103], ["Si", 0.4115, 0.3399, 0.9861], ["O", 0.9295, 0.2005, 0.4747], ["Si", 0.3004, 0.5493, 0.1102], ["Si", 0.9826, 0.1803, 0.9704], ["Zn", 0.7105, 0.5153, 0.688], ["Si", 0.8934, 0.3844, 0.8376], ["O", 0.0036, 0.073, 0.8845], ["O", 0.2132, 0.1233, 0.7422], ["O", 0.4452, 0.1359, 0.7651], ["O", 0.3113, 0.2455, 0.9851], ["Si", 0.8714, 0.0093, 0.1165], ["O", 0.8037, 0.5758, 0.3465], ["O", 0.5758, 0.4032, 0.6502], ["Si", 0.2632, 0.3657, 0.2826], ["Si", 0.6192, 0.3246, 0.1321], ["O", 0.2768, 0.7114, 0.8622]]}, "structure_after_r2scan": {"lattice_angstrom": [[11.598, -0.082, 0.319], [-0.082, 11.773, -0.07], [0.319, -0.07, 11.879]], "sites_fractional": [["Si", 0.8773, 0.318, 0.4622], ["O", 0.0589, 0.9322, 0.7266], ["Si", 0.8794, 0.4813, 0.2857], ["O", 0.3624, 0.1191, 0.5735], ["O", 0.6165, 0.1729, 0.6363], ["O", 0.0324, 0.4627, 0.7598], ["O", 0.1584, 0.5927, 0.0448], ["Si", 0.5092, 0.391, 0.3797], ["O", 0.0156, 0.5011, 0.3071], ["Si", 0.6008, 0.8059, 0.2876], ["O", 0.3636, 0.638, 0.1254], ["O", 0.9896, 0.9807, 0.4645], ["O", 0.3127, 0.4529, 0.9943], ["O", 0.6851, 0.7836, 0.8632], ["Zn", 0.6477, 0.3732, 0.8458], ["O", 0.6929, 0.4025, 0.0464], ["O", 0.6026, 0.393, 0.2673], ["O", 0.1299, 0.574, 0.4839], ["O", 0.7732, 0.0299, 0.5074], ["O", 0.1871, 0.683, 0.6618], ["O", 0.8716, 0.6442, 0.6745], ["O", 0.2975, 0.5153, 0.7497], ["O", 0.6807, 0.6278, 0.5809], ["O", 0.2132, 0.0028, 0.4593], ["O", 0.2499, 0.4681, 0.2094], ["Si", 0.6498, 0.6597, 0.9168], ["Zn", 0.0108, 0.6374, 0.7466], ["O", 0.8153, 0.0507, 0.2426], ["Si", 0.1075, 0.9218, 0.4192], ["Si", 0.7157, 0.886, 0.7772], ["Zn", 0.1118, 0.9674, 0.0014], ["O", 0.975, 0.4087, 0.5043], ["Zn", 0.6387, 0.0618, 0.1989], ["O", 0.4184, 0.9159, 0.4823], ["O", 0.6176, 0.9852, 0.7745], ["O", 0.8059, 0.3885, 0.7652], ["Si", 0.3195, 0.9929, 0.5395], ["Si", 0.0758, 0.4654, 0.4208], ["O", 0.3171, 0.708, 0.4719], ["O", 0.4807, 0.3597, 0.8755], ["O", 0.7333, 0.6267, 0.02], ["Si", 0.5814, 0.1181, 0.7578], ["Si", 0.3329, 0.1693, 0.7001], ["O", 0.1032, 0.2014, 0.0291], ["Zn", 0.3354, 0.8541, 0.9291], ["O", 0.2228, 0.9443, 0.8732], ["O", 0.848, 0.3553, 0.335], ["O", 0.038, 0.6982, 0.8867], ["Si", 0.4626, 0.7302, 0.0877], ["O", 0.1229, 0.9108, 0.2844], ["Si", 0.8415, 0.7089, 0.3502], ["O", 0.4081, 0.8531, 0.0612], ["O", 0.9491, 0.7258, 0.2669], ["O", 0.6477, 0.1941, 0.8515], ["Si", 0.3973, 0.803, 0.4057], ["Si", 0.1893, 0.976, 0.7489], ["Si", 0.6276, 0.2952, 0.5747], ["Zn", 0.5168, 0.6237, 0.551], ["Si", 0.2266, 0.1795, 0.0869], ["Si", 0.1857, 0.6935, 0.5222], ["O", 0.6293, 0.2051, 0.1294], ["O", 0.8792, 0.1581, 0.0457], ["Si", 0.3026, 0.652, 0.7372], ["Si", 0.1453, 0.6994, 0.9613], ["Si", 0.9496, 0.0111, 0.7653], ["O", 0.9683, 0.2883, 0.8784], ["O", 0.4755, 0.3606, 0.0983], ["O", 0.8549, 0.7512, 0.479], ["O", 0.491, 0.5063, 0.446], ["O", 0.1129, 0.8001, 0.4849], ["O", 0.7372, 0.7904, 0.3091], ["O", 0.1732, 0.3711, 0.3914], ["O", 0.5276, 0.7489, 0.3954], ["O", 0.7402, 0.8331, 0.6532], ["O", 0.2324, 0.0432, 0.0973], ["O", 0.7295, 0.9991, 0.055], ["O", 0.6504, 0.5531, 0.8317], ["O", 0.3903, 0.339, 0.3298], ["O", 0.8581, 0.4934, 0.1549], ["Si", 0.9016, 0.0717, 0.5244], ["O", 0.8887, 0.4846, 0.9411], ["Zn", 0.1796, 0.4005, 0.7359], ["Zn", 0.698, 0.1383, 0.9832], ["Zn", 0.433, 0.4209, 0.733], ["O", 0.5937, 0.9435, 0.295], ["O", 0.7619, 0.3282, 0.543], ["Zn", 0.026, 0.8308, 0.1789], ["Zn", 0.7523, 0.9649, 0.3705], ["O", 0.5566, 0.2923, 0.4618], ["O", 0.2776, 0.9229, 0.6538], ["O", 0.1512, 0.8091, 0.0478], ["O", 0.5202, 0.6777, 0.9716], ["O", 0.2307, 0.2449, 0.2072], ["O", 0.9639, 0.9538, 0.0863], ["O", 0.3087, 0.3036, 0.7027], ["O", 0.4244, 0.687, 0.6803], ["O", 0.5654, 0.7444, 0.1738], ["Si", 0.7881, 0.7156, 0.5969], ["Si", 0.7925, 0.506, 0.0412], ["O", 0.3584, 0.8316, 0.285], ["O", 0.9237, 0.0892, 0.6599], ["Zn", 0.275, 0.9183, 0.1907], ["O", 0.8356, 0.9464, 0.8144], ["Si", 0.4009, 0.3482, 0.9884], ["O", 0.9311, 0.1938, 0.4663], ["Si", 0.2722, 0.5391, 0.0954], ["Si", 0.9898, 0.1859, 0.9593], ["Zn", 0.7336, 0.5144, 0.6853], ["Si", 0.9217, 0.4069, 0.8316], ["O", 0.0032, 0.0753, 0.8756], ["O", 0.2082, 0.1134, 0.7417], ["O", 0.4401, 0.1285, 0.7741], ["O", 0.3268, 0.2297, 0.9991], ["Si", 0.8522, 0.0318, 0.1115], ["O", 0.8014, 0.5758, 0.3533], ["O", 0.5856, 0.3947, 0.6648], ["Si", 0.2644, 0.3553, 0.2837], ["Si", 0.6023, 0.34, 0.1417], ["O", 0.2675, 0.7074, 0.8677]]}, "run_times": ["r²SCAN and HSE06 on the channel's crystal in our DFT code (8 atoms): 8 s on 16 vCPUs (Intel Xeon).", "melt, quench and vibrations of the glass with PET-MAD, 6 runs (119 atoms): 2,493 to 3,565 s each on 4 vCPUs (AMD EPYC).", "r²SCAN relaxation of the glass in our DFT code, 6 runs (119 atoms): 314 to 859 s each on 16 vCPUs (AMD EPYC).", "levels of the glass in our DFT code, once with HSE06 and twice with dielectric-dependent PBE0, 6 runs (119 atoms): 268 to 503 s each on 16 vCPUs (AMD EPYC, Intel Xeon).", "melt and quench of the insulator on the channel with PET-MAD, 10 runs (288 atoms): 890 to 1,532 s each on 16 vCPUs (AMD EPYC, Intel Xeon).", "r²SCAN relaxation of the stack in our DFT code, 10 runs (384 atoms): 181 to 526 s each on 16 vCPUs (AMD EPYC, Intel Xeon)."]}